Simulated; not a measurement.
{"formula": "SrMgSn(PO4)2", "space_group": "P-1", "property": "orbital make-up of the electronic states", "method": {"name": "r²SCAN, with Löwdin's projections of the states", "program": "our DFT code", "known_error": "In our tests on 61 crystals, our DFT code and VASP agreed within 0.05 eV on a centre and 1 point on a share nine times in ten, but another choice of orbitals often changes a share by 10 to 60% of itself, and typically moves a centre by 0.1 eV, or by 0.3 for an early metal's d and 0.7 for a metal's p."}, "notes": ["Our DFT code projects the states on free atoms' orbitals, made orthogonal by Löwdin's method, and our own script averages over energy, so counts and shares are approximate.", "A shell's centre is the mean energy of the middle 80% of its filled states, over all its element's atoms, and its marks are the means around their 10% and 90% points. Its count includes its share of the bonds, so a formally empty shell has one too.", "What a shell has below the lowest energy that is counted, as in the 2s bands of N, O and F, is left out, so its count can be short.", "Energies are from the valence-band top, and states are counted down to −12 eV, or −17 for Sn 5s. A shell may have gaps between its marks, so its centre is a mean and needn't be a level. Weight in a distant band can pull a mark far out, and the centre too.", "The shares of the highest filled and the lowest empty state are means over any states that are degenerate with them. Those within 0.3 eV can differ, since a flatter band nearby can outweigh that state.", "The rest of the states lies in shells that aren't named, such as most elements' outer s, or in no orbital, as between the atoms. Most metals' empty p shells aren't projected on, so their neighbours' counts and shares take in part of that weight.", "The empty d shell of Sr is projected on for the shares, and not for the counts.", "The d shell of Sr is wide enough to take in part of the neighbours' states, so its weight in the filled states can be too high.", "These states are calculated without spin–orbit coupling, which would split Sn 5p.", "The remaining notes are on the crystal's structure and ground state.", "The gap in r²SCAN is typically 20 to 30% too narrow, by our tests."], "caution": "The crystal's structure or ground state is in some doubt; see the notes after the results.", "structure": {"cell": {"a": 5.393, "b": 8.337, "c": 9.518, "alpha": 110.28, "beta": 106.14, "gamma": 92.78}, "sites": [["Sr", "2i", 0.1065, 0.2588, 0.5049], ["Mg", "2i", 0.3832, 0.6963, 0.8863], ["Sn", "2i", 0.0182, 0.8381, 0.1218], ["P", "2i", 0.1809, 0.5157, 0.2458], ["P", "2i", 0.4484, 0.9821, 0.7361], ["O", "2i", 0.0517, 0.6019, 0.8995], ["O", "2i", 0.1399, 0.7073, 0.2743], ["O", "2i", 0.1621, 0.4877, 0.3921], ["O", "2i", 0.2394, 0.0436, 0.6328], ["O", "2i", 0.312, 0.0631, 0.3198], ["O", "2i", 0.3126, 0.8277, 0.7532], ["O", "2i", 0.4417, 0.4887, 0.2128], ["O", "2i", 0.4144, 0.8671, 0.0988]], "relaxed_in": "r²SCAN", "starting_structure": "a calculated one from the Alexandria database"}, "values": {"filled_shells": {"Sn 5s": {"electrons_per_atom": 1.6, "centre_eV": -3.61, "lower_mark_eV": -8.4, "upper_mark_eV": -0.2}, "Sn 5p": {"electrons_per_atom": 1.2, "centre_eV": -3.25, "lower_mark_eV": -6.9, "upper_mark_eV": -0.3}, "P 3p": {"electrons_per_atom": 1.0, "centre_eV": -5.67, "lower_mark_eV": -6.9, "upper_mark_eV": -3.6}, "O 2p": {"electrons_per_atom": 5.1, "centre_eV": -3.47, "lower_mark_eV": -6.9, "upper_mark_eV": -1.3}}, "shares_within_0.3_eV_of_the_valence_band_top_percent": {"O 2p": 41, "Sn 5s": 38, "Sn 5p": 17, "the rest": 3}, "shares_within_0.3_eV_of_the_conduction_band_bottom_percent": {"Sn 5p": 71, "O 2p": 11, "Sr 4d": 2, "Sn 5s": 1, "P 3p": 1, "the rest": 15}, "shares_of_the_highest_filled_state_percent": {"O 2p": 43, "Sn 5s": 36, "Sn 5p": 17, "Sr 4d": 1, "the rest": 3}, "shares_of_the_lowest_empty_state_percent": {"Sn 5p": 73, "O 2p": 11, "Sr 4d": 1, "Sn 5s": 1, "the rest": 15}}, "ground_state": {"method": "r²SCAN", "program": "our DFT code", "energy_above_hull_meV_per_atom": 45, "magnetic_order": "none"}, "notes_on_the_results": {"notes": ["The remaining notes are on the crystal's structure and ground state.", "The crystal's relaxation moved far from the starting structure."]}, "run_times": {"this_property": ["Our DFT code, r²SCAN single point with density of states, 2 runs (26 atoms, 60 k-points, 539-point k-mesh for the density of states): 1.7 min each on 16 vCPUs (AMD EPYC).", "Of these, the runs added for the analysis of the shells (methods run: r²SCAN) used 28 vCPU-minutes.", "Of these, the runs added for the analysis of the band edges (methods run: r²SCAN) used 28 vCPU-minutes.", "A calculation may also rest on runs that weren't added for it."]}}